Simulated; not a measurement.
{"formula": "C9H11Cl3N2O3", "space_group": "P-1", "property": "effective masses", "method": {"name": "r²SCAN+rVV10 without spin–orbit coupling or phonons, as the bare bands' conductivity masses, averaged over each edge's carriers at 300 K", "program": "The DFT code and BoltzTraP2 26.3.1"}, "notes": ["A carrier's mass is the harmonic mean over directions.", "The distance to the next band is the least at one k-point, among the states within 0.1 eV of the edge.", "A density-of-states mass gives the effective density of states at 300 K, and can lie under the conductivity mass where a band isn't parabolic.", "Coordinates of k are in the reciprocal axes of the conventional cell.", "The remaining notes are on the crystal's structure and ground state.", "In a crystal of molecules, the gap in r²SCAN+rVV10 was typically 35 to 45% narrower than by G₀W₀ in our tests."], "values": {"electron_mass_mₑ": 11, "electron_masses_by_direction_mₑ": {"at 11° from [110]": 7.0, "at 23° from c": 11, "at 23° from [1−11]": 43}, "electron_density_of_states_mass_mₑ": 9.7, "effective_density_of_conduction_states_at_300_K_per_cm3": 7.5e+20, "conduction_bottom_at": "near k = (0.08, 0.34, −0.2)", "distance_to_the_next_conduction_band_eV": 0.05, "hole_mass_mₑ": 9.8, "hole_masses_by_direction_mₑ": {"at 6° from b": 5.8, "at 5° from the normal to the ab plane": 14, "at 11° from a": 17}, "hole_density_of_states_mass_mₑ": 6.8, "effective_density_of_valence_states_at_300_K_per_cm3": 4.5e+20, "valence_top_at": "Γ", "distance_to_the_next_valence_band_eV": 0.01}, "structure": {"cell": {"a": 8.081, "b": 8.478, "c": 9.45, "alpha": 102.07, "beta": 103.94, "gamma": 95.38}, "sites": [["C", "2i", 0.1521, 0.0649, 0.385], ["C", "2i", 0.1854, 0.2761, 0.9695], ["C", "2i", 0.2485, 0.119, 0.9968], ["C", "2i", 0.2722, 0.5167, 0.4939], ["C", "2i", 0.2715, 0.975, 0.3341], ["C", "2i", 0.2976, 0.7142, 0.74], ["C", "2i", 0.3181, 0.9964, 0.2025], ["C", "2i", 0.3374, 0.8531, 0.4052], ["C", "2i", 0.3473, 0.6869, 0.5923], ["H", "2i", 0.1321, 0.4961, 0.4732], ["H", "2i", 0.1576, 0.7032, 0.7186], ["H", "2i", 0.1622, 0.0162, 0.9138], ["H", "2i", 0.177, 0.8556, 0.5386], ["H", "2i", 0.3027, 0.4987, 0.3859], ["H", "2i", 0.3244, 0.4254, 0.5506], ["H", "2i", 0.341, 0.6226, 0.7998], ["H", "2i", 0.355, 0.8347, 0.8119], ["H", "2i", 0.3796, 0.1197, 0.9852], ["H", "2i", 0.4877, 0.7039, 0.6136], ["H", "2i", 0.4731, 0.8167, 0.2708], ["O", "2i", 0.2398, 0.1103, 0.1436], ["O", "2i", 0.418, 0.9191, 0.1452], ["O", "2i", 0.4563, 0.7761, 0.36], ["N", "2i", 0.0528, 0.1389, 0.4278], ["N", "2i", 0.2853, 0.814, 0.5169], ["Cl", "2i", 0.0214, 0.7134, -0.003], ["Cl", "2i", 0.1719, 0.274, 0.7784], ["Cl", "2i", 0.3308, 0.4496, 0.0894]], "relaxed_in": "r²SCAN+rVV10", "starting_structure": "a measured one from the Crystallography Open Database"}, "ground_state": {"method": "r²SCAN+rVV10", "program": "dft", "energy_above_hull_meV_per_atom": 299, "magnetic_order": "none"}, "notes_on_the_results": {"notes": ["The remaining notes are on the crystal's structure and ground state.", "Its volume ends 9% smaller than in the measured structure from which it began. The calculation leaves out thermal and zero-point expansion."], "on_the_method": {"known_error": "We have no test on crystals of molecules or on bands as narrow as its electrons' and holes', whose masses depend strongly on the functional, and whose real carriers often hop as small polarons."}}, "run_times": {"this_property": ["r²SCAN+rVV10 single point with band energies, 5 runs (56 atoms, 18 k-points): from 8 s (bands at 1 k-point) to 76 s (bands at 320 k-points) on 16 vCPUs, summing to 4.1 min.", "BoltzTraP2, band interpolation and Boltzmann transport (56 atoms, 5 bands, 313 irreducible k-points): 2 s on 4 vCPUs (AMD EPYC).", "Together these used 65 vCPU-minutes."]}}